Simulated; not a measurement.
{"formula": "Sr5CaBi4", "space_group": "C2/m", "property": "relaxed structure and formation energy", "method": {"name": "r²SCAN+rVV10", "program": "our DFT code"}, "notes": ["A learned potential took the relaxation's first steps, and DFT finished it. No distortion of lower symmetry was looked for, except any that an order of spins or orbitals brings, so the crystal may be unstable against one.", "The values with spin–orbit coupling rest on a further run, with no atom moved. All the others leave it out. In our tests on six compounds, our DFT code and VASP differed by 0.01 eV per atom on average in the coupling's effect on the formation energy.", "The hull is built from a list of measured and predicted phases of these elements, in the same method. Most of those were relaxed by a learned potential and then loosely by DFT, which in a few left the potential's cell as it was.", "Without spin–orbit coupling, which lowers free atoms of Tl, Pb, Bi and Po, the cohesive energy is too high.", "A label such as Sr1 counts that element's sites, in the structure's order.", "The formation energy is relative to fcc Sr (ferromagnetic in r²SCAN+rVV10, unlike the real metal; the moments lower that metal by about 8 meV per Sr atom), fcc Ca and rhombohedral Bi.", "Our list of phases has no other structure of this formula, so none was compared.", "Its two gaps alone don't show whether spin–orbit coupling has inverted the bands."], "caution": "Some of these results are doubtful; see the notes after them.", "structure": {"cell": {"a": 17.877, "b": 5.36, "c": 8.289, "beta": 91.76}, "sites": [["Sr", "2a", 0, 0, 0], ["Sr", "4i", 0.3382, 0, 0.9928], ["Sr", "4i", 0.3425, 0, 0.516], ["Ca", "2c", 0, 0, 0.5], ["Bi", "4i", 0.1885, 0, 0.2481], ["Bi", "4i", 0.4813, 0, 0.2562]], "relaxed_in": "r²SCAN+rVV10", "before_relaxation": {"source": "a calculated one from the Alexandria database", "space_group": "C2/m", "cell": {"a": 18.288, "b": 5.396, "c": 8.377, "beta": 92.75}, "sites": [["Sr", "2a", 0, 0, 0], ["Sr", "4i", 0.3365, 0, 0.9968], ["Sr", "4i", 0.3429, 0, 0.5172], ["Ca", "2c", 0, 0, 0.5], ["Bi", "4i", 0.188, 0, 0.247], ["Bi", "4i", 0.4803, 0, 0.2575]]}}, "values": {"formation_energy_eV_per_atom": -1.02, "energy_above_hull_meV_per_atom": 89, "cohesive_energy_eV_per_atom": 3.23, "band_gap_eV": 0.0, "states_at_fermi_level_per_eV_per_atom": 0.02, "unenhanced_sommerfeld_coefficient_mJ_per_K2_per_mol_of_atoms": 0.05, "density_g_per_cm3": 5.5, "volume_Å3_per_atom": 39.69, "magnetic_order": "none", "formation_energy_with_spin_orbit_eV_per_atom": -1.001, "band_gap_with_spin_orbit_eV": 0.08, "dimensions_of_bonding": 3, "is_polar": false, "nearest_neighbours_Å": {"Sr–Bi": 3.31, "Ca–Bi": 3.37}, "neighbours": {"Sr1": "6 Bi (4 at 3.44 and 2 at 3.89 Å), 4 Sr at 3.94 Å and 2 Ca at 4.14 Å", "Sr2": "5 Bi (4 at 3.31 to 3.46 and 1 at 3.88 Å) and 6 Sr at 3.94 to 4.34 Å", "Sr3": "5 Bi at 3.34 to 3.62 Å, 2 Ca at 3.89 Å and 4 Sr (1 at 3.95, 2 at 4.26 and 1 at 4.34 Å)", "Ca": "6 Bi (4 at 3.37 and 2 at 4.02 Å) and 6 Sr (4 at 3.89 and 2 at 4.14 Å)", "Bi1": "7 Sr at 3.37 to 3.89 Å and 1 Ca at 4.02 Å", "Bi2": "6 Sr at 3.31 to 3.88 Å and 2 Ca at 3.37 Å"}, "lowest_mixture_of_other_formulas": [{"formula": "Sr3Bi2", "space_group": "R-3", "share_of_atoms": 0.75, "formation_energy_eV_per_atom": -1.116, "structure_is_by_analogy": true}, {"formula": "SrCa2Bi2", "space_group": "P-3m1", "share_of_atoms": 0.25, "formation_energy_eV_per_atom": -1.088, "structure_is_by_analogy": true}], "energy_above_that_mixture_meV_per_atom": 89}, "notes_on_the_results": {"notes": ["The states at the Fermi level are averaged over about 0.1 eV. The mesh of k-points doesn't resolve so few, so they and the Sommerfeld coefficient are only rough.", "No moments survive from a start with parallel spins.", "Any gap is under 0.05 eV, as the valence and conduction bands touch or nearly do.", "Its bands, in r²SCAN+rVV10, touch or overlap only slightly, and that functional can close a real gap."], "on_the_method": {"known_error": "On compounds with a large volume per atom in our tests, it missed measured formation enthalpies by 0.06 eV per atom and volumes by 1.7% on average. Its competing phases and elements may have used any of our builds. Put on one zero, their energies agreed within 0.13 meV per atom in nine of ten, but about one magnetic run in fifty ended in another state."}}, "run_times": {"relaxation_and_ground_state": ["The learned potential PET-MAD, first guess at the structure, which DFT may not use (10 atoms): 16 s on 4 vCPUs (AMD EPYC).", "Our DFT code, r²SCAN+rVV10 single point (10 atoms, 24 k-points, spin-polarised): 19 s on 4 vCPUs (AMD EPYC).", "Our DFT code, r²SCAN+rVV10 single point, 2 runs (10 atoms, 120 k-points, light settings): 8 s and 11 s (spin-polarised) on 16 vCPUs (AMD EPYC).", "Our DFT code, r²SCAN+rVV10 relaxation, 2 runs (10 atoms): 18 s (216 k-points, 2 steps) and 22 s (120 k-points, 7 steps) on 16 vCPUs (AMD EPYC).", "Our DFT code, r²SCAN+rVV10 single point with band energies, 2 runs (10 atoms, 128 k-points): 12 s (bands at 30 k-points) and 18 s (bands at 174 k-points) on 16 vCPUs (AMD EPYC).", "Our DFT code, r²SCAN+rVV10 single point with density of states (10 atoms, 48 k-points, 384-point k-mesh for the density of states): 10 s on 16 vCPUs (AMD EPYC).", "Our DFT code, r²SCAN+rVV10+SOC single point with density of states (10 atoms, 48 k-points, 384-point k-mesh for the density of states): 2.4 min on 16 vCPUs (AMD EPYC).", "Our DFT code, r²SCAN+rVV10+SOC single point with band energies, 2 runs (10 atoms, 48 k-points): 21 s (bands at 13 k-points) and 21 s (with a search for the band edges over many further k-points) on 16 vCPUs (AMD EPYC).", "Together these used 79 vCPU-minutes."]}}